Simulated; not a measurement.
{"formula": "Cs2LiNiCl6", "space_group": "P-3m1", "property": "magnetic ordering temperature, exchange couplings and magnons", "method": {"name": "r²SCAN linear response, with a classical Monte Carlo", "program": "The DFT code and UppASD 6.0.2"}, "notes": ["These values belong to the calculated collinear order, which may well not be the real one, and another order would have others.", "The spins are turned slightly, with all the electrons free to relax, and the energy is mapped on E = −Σ J e·e over pairs of unit vectors, so a positive J favours parallel spins.", "The response leaves out the U with which the crystal was relaxed.", "The Curie–Weiss temperature is much rougher than an ordering temperature, and can have the wrong sign where couplings compete.", "A coupling's neighbours are the number of such pairs that an atom of its first site has, on average.", "The remaining notes are on the crystal's structure and ground state.", "r²SCAN+U+rVV10 can choose the wrong magnetic order, or give one to a crystal that really has none."], "caution": "Some of these results are doubtful; see the notes after them.", "values": {"curie_temperature_K": 88, "mean_field_temperature_K": 169, "curie_weiss_temperature_K": 169, "model_keeps_the_order": true, "magnon_bandwidth_meV": 133, "spin_wave_stiffness_meV_Å2": 180, "exchange_stiffness_pJ_per_m": 0.28, "mean_spins_with_what_they_induce_μB": {"Ni": 1.0}, "chief_couplings": [{"pair": "Ni–Ni", "distance_Å": 5.98, "neighbours": 2, "J_meV": 0.02}, {"pair": "Ni–Ni", "distance_Å": 7.03, "neighbours": 6, "J_meV": 7.36}, {"pair": "Ni–Ni", "distance_Å": 12.18, "neighbours": 6, "J_meV": -0.11}]}, "structure": {"cell": {"a": 7.034, "c": 5.975}, "sites": [["Cs", "2d", "1/3", "2/3", 0.2445], ["Li", "1a", 0, 0, 0], ["Ni", "1b", 0, 0, 0.5], ["Cl", "6i", 0.1565, 0.8435, 0.7291]], "relaxed_in": "r²SCAN+U+rVV10 (U = 2.4 eV on Ni)", "starting_structure": "a calculated one, made by putting other elements into a structure from the Materials Project or the Crystallography Open Database and relaxing it with the learned potential PET-OMat"}, "ground_state": {"method": "r²SCAN+U+rVV10", "program": "dft", "energy_above_hull_meV_per_atom": 43, "magnetic_order": "ferromagnetic", "kind_of_order_is_decided_in_this_method": false}, "notes_on_the_results": {"notes": ["An oxide or a halide without a gap is often a false metal, whose couplings can be far from the real crystal's.", "In this calculation it is a metal.", "All of one atom's couplings add up to: Ni +43.8 meV. The model fades them out between 12 and 24 Å, and each sum is of the faded ones, though the chief couplings are given whole.", "In the model this order is stable against every small turn, so no spiral, canting or other order lies lower.", "In one direction its order has next to no stiffness, since its layers or chains are hardly coupled or since couplings cancel, and a lone layer or chain of such spins never quite orders. So the Monte Carlo's figure is only an estimate: the temperature at which the order spreads across the finite sample that was simulated, or across one of its layers. Whether and where the real crystal orders would depend on its anisotropy and on quantum fluctuations, which are left out.", "The magnons are from linear spin-wave theory without anisotropy. Their stiffness is the geometric mean of three principal values that run from 5.3 to 1100 meV Å². The higher magnons would be broadened by the electrons' spin flips. The model holds these small moments at a fixed size, so its magnons may be far off.", "The response is on a k-mesh of 432 points, with a smearing of 0.1 eV.", "Moments this small change their size as they turn, which the model leaves out, so the temperatures may be wrong by a factor of two or more.", "A metal's distant couplings converge slowly. In our test on 142 metals of up to 16 atoms, by the force theorem, a k-mesh 1.5 times as fine, with the couplings faded out by 36 Å, changed the mean-field temperature by a median 1%. It changed those stiffnesses and magnon speeds that we would give as values by a median 3%, and one in ten by over 14%, and it reversed the order's stability against small turns in 9 of the metals.", "The remaining notes are on the crystal's structure and ground state.", "The magnetic order is undecided, since the lowest states are too close to rank with confidence.", "The crystal comes out as a metal with its U, which suits insulators: a U favours moments, and an order of charges or orbitals that would open a gap can be missed."]}, "run_times": {"this_property": ["r²SCAN single point (10 atoms, 80 k-points, spin-polarised, light settings): 21 s on 4 vCPUs (Intel Xeon).", "r²SCAN single point with exchange couplings (10 atoms, 432 k-points, spin-polarised): 2.6 min on 8 vCPUs (Intel Xeon).", "UppASD, classical Heisenberg Monte Carlo temperature scan with the model's ground state and spin waves (1 spin and 106 couplings per cell, supercells of some thousands of spins): 2.5 min on 2 vCPUs (AMD EPYC).", "Together these used 27 vCPU-minutes."]}}